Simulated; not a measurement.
{"material": "amorphous Ti₅₅Hf₄₅ oxide", "nominal_atomic_percent": {"Hf": 15.0, "O": 66.67, "Ti": 18.33}, "how_its_cells_were_made": "The learned potential PET-MAD-S 1.6 cooled 6 melts of about 100 atoms (starting temperature 3700 to 4200 K) at 82 to 93 K/ps, with its pressure corrected to DFT's, to 45% of their starting temperature, and then to 300 K in a few ps. VASP, in r²SCAN+rVV10 without spin, then relaxed each glass's atoms and volume at 0 K. Springs kept the hot anions from pairing. So fast a quench leaves more disorder than a real glass has, and the composition may really crystallise or unmix.", "cell": "Number 3 of 5. One cell's values scatter about the glass's.", "atoms_in_the_cell": {"Hf": 15, "O": 68, "Ti": 19}, "structure": {"method": "A learned potential's quench, last relaxed in r²SCAN+rVV10 by our DFT code.", "cubic_cell_side_angstrom": 10.429, "positions_angstrom": {"Hf": [[1.51, 8.76, 4.38], [5.97, 4.08, 3.24], [9.94, 9.31, 7.11], [2.55, 9.73, 9.51], [4.4, 6.52, 4.43], [8.51, 1.27, 10.21], [2.61, 6.42, 1.51], [7.33, 6.99, 1.39], [6.91, 9.02, 8.83], [7.91, 5.95, 8.39], [1.86, 3.5, 3.21], [5.33, 1.45, 0.59], [4.81, 8.98, 1.65], [1.15, 0.38, 1.84], [10.15, 8.12, 10.02]], "O": [[1.16, 9.17, 0.59], [6.87, 0.16, 0.17], [1.06, 10.16, 5.81], [7.89, 3.95, 3.7], [8.08, 6.16, 6.22], [3.8, 7.61, 2.74], [5.9, 5.97, 2.66], [2.59, 10.01, 3.11], [8.9, 5.66, 1.52], [6.17, 7.04, 8.26], [1.74, 4.13, 8.89], [9.8, 7.08, 8.07], [5.1, 2.38, 7.09], [8.27, 9.34, 4.47], [3.16, 5.12, 3.37], [5.82, 7.83, 5.17], [6.95, 4.29, 7.44], [4.63, 4.93, 8.56], [6.92, 0.51, 8.03], [3.96, 2.7, 10.01], [9.88, 5.32, 4.78], [5.8, 8.01, 0.12], [0.37, 1.95, 2.88], [0.99, 9.0, 8.46], [3.74, 0.42, 5.48], [6.48, 2.6, 9.64], [8.83, 2.26, 8.45], [9.15, 8.19, 1.5], [0.89, 2.22, 7.25], [8.14, 7.5, 9.84], [3.21, 3.71, 6.72], [9.23, 0.6, 6.29], [6.75, 8.76, 2.3], [9.72, 2.85, 4.97], [3.04, 6.96, 8.5], [8.23, 6.96, 3.63], [7.43, 2.45, 5.87], [0.13, 2.88, 10.32], [0.02, 4.32, 2.62], [9.33, 4.84, 9.5], [3.35, 7.97, 0.26], [2.8, 2.02, 2.21], [4.05, 5.89, 6.34], [0.04, 9.65, 3.24], [6.09, 10.37, 5.45], [9.57, 4.47, 7.1], [3.3, 8.18, 5.26], [5.1, 0.49, 2.47], [9.5, 0.34, 1.25], [2.99, 0.74, 8.07], [4.17, 5.6, 0.44], [1.79, 1.05, 10.38], [1.51, 5.84, 6.45], [0.8, 6.42, 0.36], [4.72, 2.67, 4.07], [4.19, 10.32, 0.17], [5.8, 4.92, 5.08], [5.49, 3.31, 1.47], [7.93, 8.64, 6.99], [1.08, 7.03, 3.12], [6.76, 5.4, 10.26], [8.33, 2.72, 1.26], [8.05, 1.12, 3.41], [1.95, 4.29, 1.16], [10.31, 7.92, 5.58], [9.05, 9.79, 9.11], [2.12, 2.21, 4.84], [4.91, 9.16, 7.85]], "Ti": [[9.06, 2.64, 2.88], [8.32, 4.12, 5.63], [5.08, 4.34, 6.71], [10.23, 6.24, 6.41], [7.63, 7.76, 5.26], [10.31, 4.76, 0.61], [3.84, 1.17, 3.68], [5.41, 4.23, 10.21], [4.71, 9.28, 6.08], [10.29, 3.36, 8.45], [2.19, 2.91, 10.3], [6.86, 2.22, 7.75], [0.42, 1.58, 5.66], [2.71, 5.35, 7.67], [4.62, 6.85, 9.41], [9.84, 6.15, 3.17], [8.69, 9.6, 2.59], [7.7, 0.63, 5.18], [3.27, 1.81, 6.73]]}}, "density": {"method": "The volume that VASP's r²SCAN+rVV10 gave after the learned potential's quench.", "known_error": "It was 4% from the measured density (root mean square) in 45 oxide glasses and dense films.", "g_per_cm3": 6.84}, "thermal_conductivity": {"method": "Calculated by the harmonic theory of Allen and Feldman, in r²SCAN+rVV10 without spin, by our plane-wave PAW DFT code. That relaxed the cell's atoms again at its volume, to 0.003 eV/Å, and found its force constants by perturbation theory, at 500 eV and Γ. They were interpolated to 4×4×4 wavevectors, with the long-ranged forces of the Born charges. A mode's diffusivity sums its couplings to the others by the heat flux, and we gave that sum's delta function a Gaussian's standard deviation of 1.2 meV, which is four spacings of the lower half of the modes. The modes have Bose–Einstein statistics, and the structure is frozen at every temperature. Anharmonicity, the long free paths of sound waves, any electrons' heat and a film's interfaces are left out.", "known_error": "It usually reads low, and it failed its check on films. For about 55 bulk oxide glasses at room temperature, it gave a median 0.8 of the measured value, and 0.65 to 1.1 for eight in ten. About a quarter of those were measured as diffusivities, which we multiplied by our own heat capacities. For 19 oxide and nitride films the median was 0.8 too, but that range was 0.5 to 1.6, and it predicted the changes between one laboratory's films no better than assuming none. In–Zn and In–Ga–Zn oxides read 0.45 to 0.75, and no oxide of Hf or Zr could be checked. Other temperatures are nearly unchecked, and the cold values can be much lower still, as Si₃N₄'s was at 100 K.", "at_300_k_w_per_m_k": 1.04, "along_x_y_and_z_at_300_k_w_per_m_k": [1.03, 1.1, 0.98], "by_temperature_w_per_m_k": {"100 K": 0.447, "150 K": 0.664, "200 K": 0.83, "250 K": 0.95, "300 K": 1.04, "400 K": 1.15, "500 K": 1.21, "600 K": 1.24}}, "dielectric_response": {"method": "Perturbation theory in r²SCAN+rVV10 by our DFT code, on a shifted 2×2×2 mesh, with the ions' part from the harmonic modes at Γ. One soft mode can dominate that part in a cell.", "known_error": "These weren't themselves checked against measurements. In 356 oxide cells both constants were a median 2% above those of a method in VASP, whose static constant erred by about 25% against measured oxides. That one was 1.6 to 1.8 times too high for five of nine films with much La or Zr, and only 0.4 to 0.6 of the four highest measured constants, those of Nb₂O₅, SrTa₂O₆, LaLuO₃ and a bismuth borate.", "electronic_dielectric_constant": 5.35, "static_dielectric_constant": 28.0, "mean_born_charges_e": {"Hf": 5.41, "O": -2.63, "Ti": 5.15}}, "notes_on_the_results": {"remarks": ["One melt gave no relaxation. The relaxation stalled."]}, "run_times": ["r²SCAN+rVV10 relaxation, perturbation theory with a field and Allen–Feldman sums in our DFT code (102 atoms): 627 s on 16 vCPUs (AMD EPYC)."]}